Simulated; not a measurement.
{"property": "core-level binding energies and their shifts (XPS)", "surface": "bare CoSi₂(111), ending in a Si–Co–Si trilayer", "species": "AlMeCl2 (dichloro(methyl)aluminium), adsorbed whole. Its Al is bonded to 1 Co of the surface; 2 of its Cl are each bonded to 1 Si of the surface.", "structure_from": "r²SCAN+rVV10 in our DFT code relaxed it, after a search with a learned potential. It's the lowest structure found in which the adsorbate stays whole, but the search also met a lower product of a reaction. In that functional it lies at -1.74 eV from the clean slab and the free adsorbate.", "series": ["Core levels after adsorption of the methylaluminium chlorides on bare CoSi₂(111), ending in a Si–Co–Si trilayer, changing the number of Cl", "Core levels after adsorption of compounds of Al on bare CoSi₂(111), ending in a Si–Co–Si trilayer, changing the ligands", "Core levels after adsorption of AlMeCl2 on bare silicides and aluminides, changing the compound"], "slab": "The slab was cut from the bulk crystal, with 3 Si–Co–Si trilayers. The lowest is held at the bulk's places. Here its cell has 54 Si, 27 Co, Al, C, 3 H and 2 Cl in all, on 1.10 nm², which makes 0.91 of the added species per nm².", "definition": "A binding energy is the energy that takes one electron out of that atom's core shell, with the other electrons relaxed and the nuclei held, as in the main line of an X-ray photoelectron spectrum (XPS). It counts from the Fermi level. For a shift from a gas, the clean face's work function is added. A shift is this line less the other, so that a positive one is a higher binding energy. Its initial-state part is the change in the depth of the shell's Kohn–Sham level without a hole, and its final-state part is the rest, which is negative where the hole is better screened. Satellites, multiplets and vibrations are left out.", "method": "Plane-wave PAW DFT in VASP 6.6.1, in r²SCAN, RPBE and PBEsol, all on that one structure, with a cutoff of 450 eV, real-space projectors, Gaussian smearing of 0.15 eV, a shifted 3×3 mesh, and the Coulomb kernel cut off across the vacuum. The PAW files are Si_GW, Co, Al_GW, C, H and Cl_GW. Each energy is the difference of two self-consistent total energies, with and without the hole (ΔSCF). The hole is spherical and has no spin, and the rest of the core is frozen. The runs have no spin. The electron goes to the Fermi level. Our own classical correction, for a charge and its mirror image with the calculated dipole, takes out the repulsion of the hole's periodic images. Charges are Bader's, from critic2, and count the hole's own. They're only a rough guide to a shift, since a hole makes its atom's basin swell, and the border between two atoms of one element moves easily. So a species' gain of Bader electrons overstates what the hole draws from the slab, most of all where its atom is bonded to the surface. A bond here is a distance within about 0.4 Å of the sum of two covalent radii.", "scale": "The calculation gives only differences, so each functional is made to match one measured line of each element, which no shift depends on: Al 2p3/2 at 72.7 eV from the Fermi level in aluminium (as given by Preobrajenski et al., 2021); Cl 2p3/2 at 207.39 eV in HCl gas (as given by Beach, 1985); C 1s at 290.84 eV in CH4 gas (as given by Wang and Chong, 2025); Co 2p3/2 at 778.06 eV from the Fermi level in CoTe₂ (as given by Shelke et al., 2025); Si 2p3/2 at 107.1 eV in SiH4 gas (our estimate from the 107.3 eV that Ozaki et al., 2016 give for Si 2p, which we take for the doublet's centre).", "known_errors": "Our lab check was on faces of metals, clean and with atoms or small molecules. r²SCAN missed 19 measured shifts of the substrate's own top atoms by 0.07 eV on average, or 20% of their mean size (RPBE by 0.06 eV and PBEsol by 0.06 eV), and by 0.1 at most, and had the right sign in 15 of the 15 of 0.2 eV or more. It missed 34 binding energies by 0.20 eV on average, or 0.05% (RPBE by 0.26 eV and PBEsol by 0.27 eV), and by 0.7 at most. In a change of those from one species or surface to another it missed by 0.29 eV, or 23% of the changes' mean size. That met our own marks. It had no case like this one, with such a species on this sort of substrate, so these values' errors may be larger. The scale of Al and Co is set in a metallic crystal, and carries over to other materials less well. On such scales r²SCAN's binding energies of gases were off from measurements by -0.1 to +0.1 eV for Sn, -1.2 to -0.3 eV for Ti, -1.1 to -0.3 eV for Cr, +0.3 to +0.4 eV for Fe and +0.2 to +0.9 eV for Co (at most 0.3%), and no other element was tested. A distance between such a line and another element's has that error too, and shifts between like compounds should be surer. On the molecules by which we chose the PAW files, r²SCAN's shifts differed on average from those of all-electron PySCF, whose whole core relaxes, by 0.15 eV for Al (6%; 6 molecules; 0.09 eV in the final-state part alone), 0.09 eV for Cl (3%; 7 molecules; 0.03 eV in the final-state part alone), 0.05 eV for C (1%; 10 molecules; 0.03 eV in the final-state part alone), 0.04 eV for Co (5%; 2 molecules; 0.17 eV in the final-state part alone) and 0.18 eV for Si (7%; 6 molecules; 0.11 eV in the final-state part alone). In tests on Al, Cu or Ru, a line moved by 0.02 eV on average and 0.07 at most with the holes twice as far apart, at the same coverage (6 holes, in PBEsol); by 0.01 eV on average and 0.02 at most with a finer k-mesh (6 holes, in PBEsol); by 0.04 eV on average and 0.14 at most with a cutoff of 600 eV and exact projectors (6 holes, in r²SCAN). At the top of a tall species the holes' distance moved one by 0.11 eV. No thicker slab of a metal was tested. No shift of a surface species from a free molecule was checked against measurements, and such a one also has the error of the face's vacuum level. The lines are for this coverage, and include the field of the species in the other cells. In three PBEsol tests outside metals, a quarter of the coverage moved a line by 0.14 to 0.37 eV, or 14 to 27% of the species' change to the vacuum level. A line also depends on its structure: bonds 0.02 Å shorter moved one molecule's Hf 4f by 0.22 eV.", "substrate": {"about": "Its own lines are of a hole in a supercell of 81 atoms of the bulk crystal, at the slab's calculated lattice. The scales' crystals have lattices of their own, so even a pure metal's line can differ a little from the one that sets its scale.", "binding_energy_eV": {"Co 2p3/2": {"r²SCAN": 778.54, "RPBE": 778.61, "PBEsol": 778.59}, "Si 2p3/2": {"r²SCAN": 99.39, "RPBE": 99.5, "PBEsol": 99.58}}, "clean_face's_work_function_eV": {"r²SCAN": 5.29, "RPBE": 5.06, "PBEsol": 5.2}, "work_function_with_the_species_in_r²SCAN_eV": 4.99}, "lines": [{"line": "Al 2p3/2", "atom": "Al1", "which_is": "Al in AlMeCl2, bonded to C and 2 Cl, and to Co of the surface", "atoms_like_it_with_itself": 1, "bond_lengths_ang": {"C": [1.94], "Cl": [2.33, 2.33], "surface Co": [2.4]}, "height_over_the_clean_face's_outermost_heavy_atom_ang": 1.8, "binding_energy_eV": {"r²SCAN": 73.48, "RPBE": 73.48, "PBEsol": 73.43}, "shifts": [{"from": "free AlMeCl2's Al bonded to C and 2 Cl", "eV": {"r²SCAN": -2.77, "RPBE": -2.83, "PBEsol": -2.76}, "initial-state_part_in_r²SCAN_eV": -0.03, "final-state_part_in_r²SCAN_eV": -2.74}], "in_r²SCAN": {"bader_charge_without_and_with_the_hole_e": [2.17, 1.56], "species'_gain_of_bader_electrons_with_the_hole": 1.26, "correction_for_the_hole's_images_already_included_eV": -0.03}}, {"line": "Cl 2p3/2", "atom": "Cl2", "which_is": "Cl in AlMeCl2, bonded to Al, and to Si of the surface", "atoms_like_it_with_itself": 2, "bond_lengths_ang": {"Al": [2.33], "surface Si": [2.31]}, "height_over_the_clean_face's_outermost_heavy_atom_ang": 2.3, "binding_energy_eV": {"r²SCAN": 199.02, "RPBE": 199.03, "PBEsol": 199.05}, "shifts": [{"from": "free AlMeCl2's Cl bonded to Al", "eV": {"r²SCAN": -1.59, "RPBE": -1.73, "PBEsol": -1.66}, "initial-state_part_in_r²SCAN_eV": 1.37, "final-state_part_in_r²SCAN_eV": -2.96}], "in_r²SCAN": {"bader_charge_without_and_with_the_hole_e": [-0.78, -0.11], "species'_gain_of_bader_electrons_with_the_hole": 0.43, "correction_for_the_hole's_images_already_included_eV": -0.03}}, {"line": "C 1s", "atom": "C3", "which_is": "C in AlMeCl2, bonded to 3 H and Al", "atoms_like_it_with_itself": 1, "bond_lengths_ang": {"H": [1.09, 1.09, 1.09], "Al": [1.94]}, "height_over_the_clean_face's_outermost_heavy_atom_ang": 3.3, "binding_energy_eV": {"r²SCAN": 283.03, "RPBE": 283.16, "PBEsol": 283.21}, "shifts": [{"from": "free AlMeCl2's C bonded to 3 H and Al", "eV": {"r²SCAN": -2.05, "RPBE": -2.12, "PBEsol": -2.06}, "initial-state_part_in_r²SCAN_eV": -0.14, "final-state_part_in_r²SCAN_eV": -1.91}], "in_r²SCAN": {"bader_charge_without_and_with_the_hole_e": [-0.73, -1.37], "species'_gain_of_bader_electrons_with_the_hole": 0.45, "correction_for_the_hole's_images_already_included_eV": -0.17}}, {"line": "Co 2p3/2", "atom": "Co4", "which_is": "surface Co bonded to 7 Si, and to Al of the species", "atoms_like_it_with_itself": 1, "bond_lengths_ang": {"Si": "2.25 to 2.36", "species Al": [2.4]}, "height_over_the_clean_face's_outermost_heavy_atom_ang": -0.6, "binding_energy_eV": {"r²SCAN": 778.7, "RPBE": 778.74, "PBEsol": 778.72}, "shifts": [{"from": "the substrate's own line", "eV": {"r²SCAN": 0.16, "RPBE": 0.13, "PBEsol": 0.13}, "initial-state_part_in_r²SCAN_eV": 0.18, "final-state_part_in_r²SCAN_eV": -0.02}], "in_r²SCAN": {"bader_charge_without_and_with_the_hole_e": [-1.58, -1.24], "correction_for_the_hole's_images_already_included_eV": 0.0}}, {"line": "Si 2p3/2", "atom": "Si5", "which_is": "surface Si bonded to 3 Co and 3 Si, and to Cl of the species", "atoms_like_it_with_itself": 2, "bond_lengths_ang": {"Co": [2.25, 2.26, 2.29], "Si": [2.56, 2.59, 2.61], "species Cl": [2.31]}, "height_over_the_clean_face's_outermost_heavy_atom_ang": 0.0, "binding_energy_eV": {"r²SCAN": 99.58, "RPBE": 99.65, "PBEsol": 99.74}, "shifts": [{"from": "the substrate's own line", "eV": {"r²SCAN": 0.19, "RPBE": 0.15, "PBEsol": 0.16}, "initial-state_part_in_r²SCAN_eV": 0.27, "final-state_part_in_r²SCAN_eV": -0.08}], "in_r²SCAN": {"bader_charge_without_and_with_the_hole_e": [0.79, -0.14], "correction_for_the_hole's_images_already_included_eV": 0.0}}], "agreement_of_the_functionals": {"shifts_whose_sign_they_agree_on": 5, "shifts_whose_sign_they_disagree_on": 0, "their_mean_span": "0.07 eV, or 5% of the shifts' mean size"}, "clean_face's_top_atoms'_binding_energies_in_r²SCAN_eV": ["Si bonded to 3 Co and 3 Si, 0.0 Å deep: 98.54", "Co bonded to 7 Si, 0.7 Å deep: 778.24", "Si bonded to 4 Co and 3 Si, 1.4 Å deep: 99.23", "Si bonded to 4 Co, 2.9 Å deep: 99.33"], "structure": {"about": "In Å, with z along the outward normal. The atoms with lines are numbered, and the rest of the species and the slab's nearest atoms follow.", "cell_ang": [[11.259, 0.0, 0.0], [-5.629, 9.75, 0.0], [0.0, 0.0, 22.0]], "atoms": ["Al1 0.00 0.00 0.00", "Cl2 0.31 2.27 0.43", "C3 -1.09 -0.62 1.49", "Co4 0.01 0.00 -2.40", "Si5 1.91 -1.09 -1.85", "H -0.63 -0.34 2.44", "H -1.20 -1.71 1.47", "H -2.09 -0.19 1.45", "Cl 2.12 -0.87 0.44", "Co 1.89 -3.23 -2.53", "Si -1.88 -1.09 -1.83", "Si 0.02 2.20 -1.86", "Co 3.78 0.01 -2.60", "Si 1.88 1.08 -3.23", "Si 0.01 -2.16 -3.28", "Si -1.86 1.08 -3.28", "Si 0.02 0.01 -4.76", "Si 3.79 -2.18 -3.26", "Co 1.90 3.26 -2.60"]}, "run_times": ["the ground state of a slab in VASP, in PBEsol and then RPBE and then r²SCAN (88 atoms): 1,905 s on 16 vCPUs (AMD EPYC).", "a core hole of a slab in VASP, in PBEsol and then RPBE and then r²SCAN, 5 runs (88 atoms): 1,129 to 2,637 s each on 16 vCPUs (AMD EPYC, Intel Xeon)."]}